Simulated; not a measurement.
{"formula": "Hf2V3Co", "space_group": "R-3m", "property": "phonon-limited electrical resistivity", "method": {"name": "Harmonic phonons and their coupling to the electrons by linear response in r²SCAN, without spin–orbit coupling, and then the Boltzmann equation, whose result our own script scales to the converged plasma energy", "program": "dft", "known_error": "In our tests it gave 0.35 to 1.6 times the measured resistivities of 37 compounds, and typically 0.85 times."}, "notes": ["Its metals are perfectly ordered here, and a real alloy of them may not be. The resistivity is the ordered model's. Scattering by disorder is left out, and can far outweigh the phonons', so the disordered alloy's may be many times higher.", "The mesh of phonons stands for a supercell 12 Å wide. The electrons' smearing of 0.4 eV, with which the phonons were calculated, can hide a weak charge-density wave. For the sums over the Fermi surface, the phonons and their coupling were interpolated onto a much denser mesh.", "The resistivity that is given without an axis is the inverse of the conductivity's mean over directions, the mean free path is a mean too, and the plasma energy a root mean square.", "In our tests on 20 superconductors, λ in r²SCAN was typically 1.5 times the value inferred from experiment."], "caution": "Some of these results are doubtful; see the notes after them.", "values": {"resistivity_300K_microohm_cm": 35, "resistivity_by_axis_300K_microohm_cm": {"a": 38, "c": 29}, "resistivity_rise_300K_percent_per_K": 0.38, "resistivity_77K_microohm_cm": 4.5, "resistivity_of_8nm_wire_along_best_of_three_axes_300K_microohm_cm": 45, "current_weighted_mean_free_path_300K_nm": 7.9, "drude_lifetime_300K_fs": 19, "electronic_thermal_conductivity_by_wiedemann_franz_300K_W_per_m_K": 21, "plasma_energy_eV": 2.7, "plasma_energy_by_axis_eV": {"a": 2.6, "c": 3.0}, "root_mean_square_fermi_speed_1e6_m_per_s": 0.32, "states_of_both_spins_at_fermi_level_per_eV_per_atom": 0.42, "electron_phonon_coupling_lambda": 0.23, "transport_electron_phonon_coupling": 0.22, "phonon_energy_below_which_half_of_the_transport_coupling_lies_meV": 19, "phonon_energy_below_which_half_of_the_resistivity_at_77K_lies_meV": 15}, "structure": {"cell": {"a": 5.096, "c": 12.352}, "sites": [["Hf", "6c", 0, 0, 0.3744], ["V", "9d", 0.5, 0, 0.5], ["Co", "3a", 0, 0, 0]], "relaxed_in": "r²SCAN", "starting_structure": "a calculated one from the Alexandria database"}, "ground_state": {"method": "r²SCAN", "program": "dft", "energy_above_hull_meV_per_atom": 0, "magnetic_order": "none"}, "notes_on_the_results": {"notes": ["The density of states is averaged over much less than 0.1 eV, and a mean over that range differs from it.", "In μΩ cm, the resistivity is 1207 times the transport coupling, λ_tr, over the square of the plasma energy in eV, times 0.94 for how fully 300 K excites the phonons, and times 1.01 for the rest: the current favours the states that scatter least, and the bands change within kT of the Fermi level. The rise with temperature and the value at 77 K are by Ziman's formula, which at 77 K lay 10 to 80% above the full Boltzmann equation in our tests.", "The wire is a square one along c, the best of three directions at right angles, whose walls scatter every electron diffusely. Wires in other directions may differ: in our two tests on cubic metals, they gave up to 7% more in NiAl, and about twice as much in ReO₃.", "The mean free path isn't scaled to the converged plasma energy, and its convergence with the mesh for the Fermi surface wasn't checked. With an eighth of the points on the mesh for the Fermi surface, the resistivity comes out within 1%, and the wire's differs by under 1%. The full mesh's density of states is within 3% of the converged one. The phonons' own mesh wasn't refined. At q = (0, 0, 1.5) and q = (0.5, 0, 0.5) in the reciprocal axes of the cell that is given, where a distortion would double the primitive cell, the phonons are merely interpolated, so an instability there could be missed."]}, "run_times": {"this_property": ["r²SCAN single point, 2 runs (6 atoms): 6 s (98 k-points) and 20 s (1,024 k-points) on 4 vCPUs (Intel Xeon).", "r²SCAN relaxation (6 atoms, 432 k-points, 2 steps): 14 s on 4 vCPUs (Intel Xeon).", "r²SCAN DFPT electron–phonon coupling with its ground state, Boltzmann resistivity and Eliashberg equations (6 atoms, 432 k-points, 16-point q-mesh, 8,192-point fine k- and q-mesh): 17 min on 60 vCPUs (Intel Xeon).", "Together these used 17 vCPU-hours."]}}